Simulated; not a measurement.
{"series": "O in conducting nitrides, between the sites", "what_changes": "the host", "about": "These values are gathered from the members' own records, and the series may have further members that aren't given here. A pair of members is compared in the methods that have both. The methods disagree on it if two put it in opposite orders, each by more than any stated margin, and it's otherwise too close to tell if one is within that margin. Signs are counted likewise. A percentage is null where the mean size is within the margin. Agreement between methods doesn't show that they're right.", "quantities": [{"quantity": "the static solution energy from the guest's element, in eV", "methods_and_checks": ["The guest's element is taken as O₂ gas. Calculated in VASP, in an ideal crystal, at r²SCAN's structures, which began from learned potentials' searches. The other methods are single points. We found no sound measurement for this sort of guest and host, so these values are unchecked."], "members": [{"member": "TiN", "r²SCAN": 1.98, "r²SCAN+rVV10": 1.93, "PBEsol": 2.22, "RPBE": 2.35}, {"member": "Ti₂AlN", "r²SCAN": -3.78, "r²SCAN+rVV10": -3.9, "PBEsol": -3.61, "RPBE": -3.03}, {"member": "Ti₂N", "r²SCAN": -4.31, "r²SCAN+rVV10": -4.46, "PBEsol": -4.24, "RPBE": -3.47}, {"member": "ordered TiAlN₂", "note": "In its lowest form the guest has taken a host atom's site, and pushed that atom out.", "r²SCAN": 0.53, "r²SCAN+rVV10": 0.47, "PBEsol": 0.54, "RPBE": 0.79}, {"member": "ordered Ti₂CN", "note": "In its lowest form the guest has taken a host atom's site, and pushed that atom out. In the lowest interstitial at least one of the host's atoms has left its own site, which may take a high barrier. The values assume that such an atom stays near, though it may go off altogether and leave the guest with a vacancy. By the quicker settings, the guest in the undisturbed crystal lies about 1.3 eV higher, and would have a higher solution energy, a stronger binding to vacancies and perhaps a lower barrier, by up to that much. Its own record lists a doubt.", "r²SCAN+rVV10": 0.67, "PBEsol": 0.37, "RPBE": 0.86}, {"member": "V₂N", "r²SCAN": -2.38, "r²SCAN+rVV10": -2.53, "PBEsol": -2.38, "RPBE": -1.64}, {"member": "ZrN", "r²SCAN": -0.77, "r²SCAN+rVV10": -0.85, "PBEsol": -0.32, "RPBE": -0.1}, {"member": "Nb₂N", "r²SCAN": -2.69, "r²SCAN+rVV10": -2.84, "PBEsol": -2.61, "RPBE": -1.86}, {"member": "Nb₄N₃", "note": "In its lowest form the guest has taken a host atom's site, and pushed that atom out. This crystal has empty places, and in the lowest interstitial at least one of its atoms has left its own site, which may take a high barrier. By the quicker settings, the guest in the undisturbed crystal lies about 0.1 eV higher, and would have a higher solution energy, a stronger binding to vacancies and perhaps a lower barrier, by up to that much. Its own record lists a doubt.", "r²SCAN": -2.65, "r²SCAN+rVV10": -2.78, "PBEsol": -2.67, "RPBE": -1.99}, {"member": "hexagonal NbN", "r²SCAN": 0.16, "r²SCAN+rVV10": 0.08, "PBEsol": 0.38, "RPBE": 0.67}, {"member": "orthorhombic MoN", "note": "In its lowest form the guest has taken a host atom's site, and pushed that atom out. In the lowest interstitial at least one of the host's atoms has left its own site, which may take a high barrier. The values assume that such an atom stays near, though it may go off altogether and leave the guest with a vacancy. By the quicker settings, the guest in the undisturbed crystal lies about 2.4 eV higher, and would have a higher solution energy, a stronger binding to vacancies and perhaps a lower barrier, by up to that much. Its own record lists a doubt.", "PBEsol": 1.25, "RPBE": 1.34}, {"member": "HfN", "r²SCAN": -0.76, "r²SCAN+rVV10": -0.81, "PBEsol": -0.27, "RPBE": -0.15}, {"member": "Ta₂N", "r²SCAN": -1.78, "r²SCAN+rVV10": -1.93, "PBEsol": -1.8, "RPBE": -1.06}, {"member": "Ta₄N₅", "r²SCAN": 0.57, "r²SCAN+rVV10": 0.48, "PBEsol": 1.08, "RPBE": 1.27}, {"member": "Ta₅N₆", "note": "Its own record lists a doubt.", "r²SCAN": 0.68, "r²SCAN+rVV10": 0.59, "PBEsol": 0.9, "RPBE": 1.15}, {"member": "ordered TiTaN₂", "note": "Its own record lists a doubt.", "r²SCAN+rVV10": 0.69, "PBEsol": 1.39, "RPBE": 1.41}, {"member": "ε-TaN", "note": "Its own record lists a doubt.", "r²SCAN": -2.36, "r²SCAN+rVV10": -2.49, "PBEsol": -2.2, "RPBE": -1.66}, {"member": "θ-TaN", "r²SCAN": 0.11, "r²SCAN+rVV10": 0.04, "PBEsol": 0.33, "RPBE": 0.59}, {"member": "NbO-type WN", "note": "In its lowest form the guest has taken a host atom's site, and pushed that atom out. This crystal has empty places, and in the lowest interstitial at least one of its atoms has left its own site, which may take a high barrier. By the quicker settings, the guest in the undisturbed crystal lies about 1.5 eV higher, and would have a higher solution energy, a stronger binding to vacancies and perhaps a lower barrier, by up to that much. Its own record lists a doubt.", "r²SCAN": -2.15, "r²SCAN+rVV10": -2.27, "PBEsol": -1.92, "RPBE": -1.29}]}, {"quantity": "the static migration barrier in the easiest direction, in eV", "methods_and_checks": ["Calculated in VASP, in an ideal crystal, at r²SCAN's structures, which began from learned potentials' searches. The other methods are single points. A check against measurements of B, C, N or O in compounds had too few cases for a verdict."], "members": [{"member": "TiN", "note": "With vacancies in equilibrium, r²SCAN has at most about 10^-27 of the guests as interstitials at 400 °C.", "r²SCAN": 1.3, "r²SCAN+rVV10": 1.31, "PBEsol": 1.15, "RPBE": 1.07}, {"member": "Ti₂AlN", "note": "Its own record lists a doubt.", "r²SCAN": 1.68, "r²SCAN+rVV10": 1.71, "PBEsol": 1.61, "RPBE": 1.49}, {"member": "Ti₂N", "note": "Its own record lists a doubt.", "r²SCAN": 0.5, "r²SCAN+rVV10": 0.53, "PBEsol": 0.56, "RPBE": 0.43}, {"member": "ordered TiAlN₂", "note": "In its lowest form the guest has taken a host atom's site, and pushed that atom out. With vacancies in equilibrium, r²SCAN has at most about 10^-17 of the guests as interstitials at 400 °C.", "r²SCAN": 2.34, "r²SCAN+rVV10": 2.37, "PBEsol": 2.47, "RPBE": 2.16}, {"member": "ordered Ti₂CN", "note": "In its lowest form the guest has taken a host atom's site, and pushed that atom out. In the lowest interstitial at least one of the host's atoms has left its own site, which may take a high barrier. The values assume that such an atom stays near, though it may go off altogether and leave the guest with a vacancy. By the quicker settings, the guest in the undisturbed crystal lies about 1.3 eV higher, and would have a higher solution energy, a stronger binding to vacancies and perhaps a lower barrier, by up to that much. With vacancies in equilibrium, r²SCAN has at most about 10^-33 of the guests as interstitials at 400 °C. Its own record lists a doubt.", "r²SCAN": 1.79, "r²SCAN+rVV10": 1.77, "PBEsol": 2.11, "RPBE": 1.95}, {"member": "V₂N", "note": "Its own record lists a doubt.", "r²SCAN": 1.56, "r²SCAN+rVV10": 1.58, "PBEsol": 1.75, "RPBE": 1.46}, {"member": "ZrN", "note": "With vacancies in equilibrium, r²SCAN has at most about 10^-6 of the guests as interstitials at 400 °C.", "r²SCAN": 2.38, "r²SCAN+rVV10": 2.42, "PBEsol": 2.44, "RPBE": 2.16}, {"member": "Nb₂N", "r²SCAN": 1.73, "r²SCAN+rVV10": 1.77, "PBEsol": 1.88, "RPBE": 1.57}, {"member": "Nb₄N₃", "note": "In its lowest form the guest has taken a host atom's site, and pushed that atom out. This crystal has empty places, and in the lowest interstitial at least one of its atoms has left its own site, which may take a high barrier. By the quicker settings, the guest in the undisturbed crystal lies about 0.1 eV higher, and would have a higher solution energy, a stronger binding to vacancies and perhaps a lower barrier, by up to that much. Its own record lists a doubt.", "r²SCAN": 3.35, "r²SCAN+rVV10": 3.42, "PBEsol": 3.5, "RPBE": 3.15}, {"member": "hexagonal NbN", "note": "With vacancies in equilibrium, r²SCAN has at most about 10^-12 of the guests as interstitials at 400 °C. Its own record lists a doubt.", "r²SCAN": 3.43, "r²SCAN+rVV10": 3.39, "PBEsol": 2.85, "RPBE": 3.02}, {"member": "orthorhombic MoN", "note": "In its lowest form the guest has taken a host atom's site, and pushed that atom out. In the lowest interstitial at least one of the host's atoms has left its own site, which may take a high barrier. The values assume that such an atom stays near, though it may go off altogether and leave the guest with a vacancy. By the quicker settings, the guest in the undisturbed crystal lies about 2.4 eV higher, and would have a higher solution energy, a stronger binding to vacancies and perhaps a lower barrier, by up to that much. With vacancies in equilibrium, r²SCAN has at most about 10^-17 of the guests as interstitials at 400 °C. Its own record lists a doubt.", "r²SCAN": 2.57, "r²SCAN+rVV10": 2.61, "PBEsol": 2.62, "RPBE": 2.31}, {"member": "HfN", "note": "With vacancies in equilibrium, r²SCAN has at most about 10^-2 of the guests as interstitials at 400 °C.", "r²SCAN": 2.46, "r²SCAN+rVV10": 2.51, "PBEsol": 2.5, "RPBE": 2.24}, {"member": "Ta₂N", "r²SCAN": 1.25, "r²SCAN+rVV10": 1.3, "PBEsol": 1.44, "RPBE": 1.13}, {"member": "Ta₄N₅", "note": "With vacancies in equilibrium, r²SCAN has at most about 10^-16 of the guests as interstitials at 400 °C. Its own record lists a doubt.", "r²SCAN": 2.01, "r²SCAN+rVV10": 2.11, "PBEsol": 1.82, "RPBE": 1.64}, {"member": "Ta₅N₆", "note": "With vacancies in equilibrium, r²SCAN has at most about 10^-15 of the guests as interstitials at 400 °C. Its own record lists a doubt.", "r²SCAN": 2.0, "r²SCAN+rVV10": 2.03, "PBEsol": 1.81, "RPBE": 1.7}, {"member": "ordered TiTaN₂", "note": "With vacancies in equilibrium, r²SCAN has at most about 10^-17 of the guests as interstitials at 400 °C. Its own record lists a doubt.", "r²SCAN": 1.05, "r²SCAN+rVV10": 1.09, "PBEsol": 1.58, "RPBE": 1.2}, {"member": "ε-TaN", "note": "Its own record lists a doubt.", "r²SCAN": 4.99, "r²SCAN+rVV10": 5.05, "PBEsol": 4.78, "RPBE": 4.45}, {"member": "θ-TaN", "note": "With vacancies in equilibrium, r²SCAN has at most about 10^-7 of the guests as interstitials at 400 °C. Its own record lists a doubt.", "r²SCAN": 4.23, "r²SCAN+rVV10": 4.18, "PBEsol": 3.55, "RPBE": 3.73}, {"member": "NbO-type WN", "note": "In its lowest form the guest has taken a host atom's site, and pushed that atom out. This crystal has empty places, and in the lowest interstitial at least one of its atoms has left its own site, which may take a high barrier. By the quicker settings, the guest in the undisturbed crystal lies about 1.5 eV higher, and would have a higher solution energy, a stronger binding to vacancies and perhaps a lower barrier, by up to that much. Its own record lists a doubt.", "r²SCAN": 5.87, "r²SCAN+rVV10": 5.85, "PBEsol": 5.53, "RPBE": 5.33}], "agreement": {"margin": 0.03, "all methods": {"on_each_member's_sign": {"agree": 19, "disagree": 0}, "on_each_pair's_order": {"agree": 157, "disagree": 10, "too_close_to_tell": 4}}, "r²SCAN+rVV10 against r²SCAN": {"on_each_member's_sign": {"agree": 19, "disagree": 0}, "on_each_pair's_order": {"agree": 167, "disagree": 0, "too_close_to_tell": 4}, "mean_difference": 0.0268, "mean_absolute_difference_as_percent_of_the_mean_size": 1.7, "mean_absolute_difference_in_changes_between_members_as_percent_of_their_mean_size": 2.7}, "PBEsol against r²SCAN": {"on_each_member's_sign": {"agree": 19, "disagree": 0}, "on_each_pair's_order": {"agree": 158, "disagree": 9, "too_close_to_tell": 4}, "mean_difference": -0.0284, "mean_absolute_difference_as_percent_of_the_mean_size": 9.2, "mean_absolute_difference_in_changes_between_members_as_percent_of_their_mean_size": 21.9}, "RPBE against r²SCAN": {"on_each_member's_sign": {"agree": 19, "disagree": 0}, "on_each_pair's_order": {"agree": 162, "disagree": 6, "too_close_to_tell": 3}, "mean_difference": -0.226, "mean_absolute_difference_as_percent_of_the_mean_size": 10.6, "mean_absolute_difference_in_changes_between_members_as_percent_of_their_mean_size": 14.5}}}, {"quantity": "log₁₀ of a lone interstitial's diffusivity in m²/s, in the fastest direction at 400 °C, by transition-state theory with the guest's own vibrations", "methods_and_checks": ["Calculated in VASP, in an ideal crystal, at r²SCAN's structures, which began from learned potentials' searches. The other methods are single points. A check against measurements of B, C, N or O in compounds had too few cases for a verdict."], "members": [{"member": "TiN", "note": "With vacancies in equilibrium, r²SCAN has at most about 10^-27 of the guests as interstitials at 400 °C.", "r²SCAN": -15.5, "r²SCAN+rVV10": -15.6, "PBEsol": -14.6, "RPBE": -13.8}, {"member": "Ti₂AlN", "note": "Its own record lists a doubt.", "r²SCAN": -18.5, "r²SCAN+rVV10": -18.6, "PBEsol": -17.9, "RPBE": -17.0}, {"member": "Ti₂N", "note": "Its own record lists a doubt.", "r²SCAN": -10.5, "r²SCAN+rVV10": -10.7, "PBEsol": -11.0, "RPBE": -10.0}, {"member": "ordered TiAlN₂", "note": "In its lowest form the guest has taken a host atom's site, and pushed that atom out. With vacancies in equilibrium, r²SCAN has at most about 10^-17 of the guests as interstitials at 400 °C.", "r²SCAN": -24.6, "r²SCAN+rVV10": -24.8, "PBEsol": -24.8, "RPBE": -23.3}, {"member": "ordered Ti₂CN", "note": "In its lowest form the guest has taken a host atom's site, and pushed that atom out. In the lowest interstitial at least one of the host's atoms has left its own site, which may take a high barrier. The values assume that such an atom stays near, though it may go off altogether and leave the guest with a vacancy. By the quicker settings, the guest in the undisturbed crystal lies about 1.3 eV higher, and would have a higher solution energy, a stronger binding to vacancies and perhaps a lower barrier, by up to that much. With vacancies in equilibrium, r²SCAN has at most about 10^-33 of the guests as interstitials at 400 °C. Its own record lists a doubt.", "r²SCAN": -20.8, "r²SCAN+rVV10": -20.7, "PBEsol": -23.3, "RPBE": -22.0}, {"member": "V₂N", "note": "Its own record lists a doubt.", "r²SCAN": -18.2, "r²SCAN+rVV10": -18.4, "PBEsol": -19.9, "RPBE": -17.7}, {"member": "ZrN", "note": "With vacancies in equilibrium, r²SCAN has at most about 10^-6 of the guests as interstitials at 400 °C.", "r²SCAN": -23.4, "r²SCAN+rVV10": -23.8, "PBEsol": -23.9, "RPBE": -21.8}, {"member": "Nb₂N", "r²SCAN": -19.0, "r²SCAN+rVV10": -19.3, "PBEsol": -20.1, "RPBE": -17.8}, {"member": "Nb₄N₃", "note": "In its lowest form the guest has taken a host atom's site, and pushed that atom out. This crystal has empty places, and in the lowest interstitial at least one of its atoms has left its own site, which may take a high barrier. By the quicker settings, the guest in the undisturbed crystal lies about 0.1 eV higher, and would have a higher solution energy, a stronger binding to vacancies and perhaps a lower barrier, by up to that much. Its own record lists a doubt.", "r²SCAN": -31.5, "r²SCAN+rVV10": -32.0, "PBEsol": -32.5, "RPBE": -29.9}, {"member": "hexagonal NbN", "note": "With vacancies in equilibrium, r²SCAN has at most about 10^-12 of the guests as interstitials at 400 °C. Its own record lists a doubt.", "r²SCAN": -31.5, "r²SCAN+rVV10": -31.2, "PBEsol": -27.1, "RPBE": -28.5}, {"member": "orthorhombic MoN", "note": "In its lowest form the guest has taken a host atom's site, and pushed that atom out. In the lowest interstitial at least one of the host's atoms has left its own site, which may take a high barrier. The values assume that such an atom stays near, though it may go off altogether and leave the guest with a vacancy. By the quicker settings, the guest in the undisturbed crystal lies about 2.4 eV higher, and would have a higher solution energy, a stronger binding to vacancies and perhaps a lower barrier, by up to that much. With vacancies in equilibrium, r²SCAN has at most about 10^-17 of the guests as interstitials at 400 °C. Its own record lists a doubt.", "r²SCAN": -26.6, "r²SCAN+rVV10": -26.9, "PBEsol": -27.1, "RPBE": -24.7}, {"member": "HfN", "note": "With vacancies in equilibrium, r²SCAN has at most about 10^-2 of the guests as interstitials at 400 °C.", "r²SCAN": -24.0, "r²SCAN+rVV10": -24.4, "PBEsol": -24.3, "RPBE": -22.3}, {"member": "Ta₂N", "r²SCAN": -15.9, "r²SCAN+rVV10": -16.2, "PBEsol": -17.2, "RPBE": -15.1}, {"member": "Ta₄N₅", "note": "With vacancies in equilibrium, r²SCAN has at most about 10^-16 of the guests as interstitials at 400 °C. Its own record lists a doubt.", "r²SCAN": -21.3, "r²SCAN+rVV10": -22.1, "PBEsol": -19.9, "RPBE": -18.5}, {"member": "Ta₅N₆", "note": "With vacancies in equilibrium, r²SCAN has at most about 10^-15 of the guests as interstitials at 400 °C. Its own record lists a doubt.", "r²SCAN": -20.8, "r²SCAN+rVV10": -21.0, "PBEsol": -19.3, "RPBE": -18.5}, {"member": "ordered TiTaN₂", "note": "With vacancies in equilibrium, r²SCAN has at most about 10^-17 of the guests as interstitials at 400 °C. Its own record lists a doubt.", "r²SCAN": -14.2, "r²SCAN+rVV10": -14.6, "PBEsol": -18.0, "RPBE": -15.3}, {"member": "ε-TaN", "note": "Its own record lists a doubt.", "r²SCAN": -42.3, "r²SCAN+rVV10": -42.7, "PBEsol": -40.6, "RPBE": -38.2}, {"member": "θ-TaN", "note": "With vacancies in equilibrium, r²SCAN has at most about 10^-7 of the guests as interstitials at 400 °C. Its own record lists a doubt.", "r²SCAN": -37.4, "r²SCAN+rVV10": -37.1, "PBEsol": -32.4, "RPBE": -33.7}, {"member": "NbO-type WN", "note": "In its lowest form the guest has taken a host atom's site, and pushed that atom out. This crystal has empty places, and in the lowest interstitial at least one of its atoms has left its own site, which may take a high barrier. By the quicker settings, the guest in the undisturbed crystal lies about 1.5 eV higher, and would have a higher solution energy, a stronger binding to vacancies and perhaps a lower barrier, by up to that much. Its own record lists a doubt.", "r²SCAN": -50.8, "r²SCAN+rVV10": -50.6, "PBEsol": -48.3, "RPBE": -46.7}], "agreement": {"margin": 0.3, "all methods": {"on_each_member's_sign": {"agree": 19, "disagree": 0}, "on_each_pair's_order": {"agree": 154, "disagree": 5, "too_close_to_tell": 12}}, "r²SCAN+rVV10 against r²SCAN": {"on_each_member's_sign": {"agree": 19, "disagree": 0}, "on_each_pair's_order": {"agree": 168, "disagree": 0, "too_close_to_tell": 3}, "mean_difference": -0.205, "mean_absolute_difference_as_percent_of_the_mean_size": 1.2, "mean_absolute_difference_in_changes_between_members_as_percent_of_their_mean_size": 2.8}, "PBEsol against r²SCAN": {"on_each_member's_sign": {"agree": 19, "disagree": 0}, "on_each_pair's_order": {"agree": 157, "disagree": 5, "too_close_to_tell": 9}, "mean_difference": 0.242, "mean_absolute_difference_as_percent_of_the_mean_size": 6.7, "mean_absolute_difference_in_changes_between_members_as_percent_of_their_mean_size": 22.0}, "RPBE against r²SCAN": {"on_each_member's_sign": {"agree": 19, "disagree": 0}, "on_each_pair's_order": {"agree": 161, "disagree": 2, "too_close_to_tell": 8}, "mean_difference": 1.68, "mean_absolute_difference_as_percent_of_the_mean_size": 7.8, "mean_absolute_difference_in_changes_between_members_as_percent_of_their_mean_size": 15.0}}}]}